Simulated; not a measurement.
{"material": "amorphous Si₆₆Sr₂₁Ge₁₃ oxide", "family": "silicate glasses and oxynitrides", "design": {"base": "Si", "second": "Sr", "second_percent": 21, "third": "Ge", "third_percent": 13, "fourth": null, "fourth_percent": 0, "nitrogen": 0}, "nominal_atomic_percent": {"Ge": 4.66, "O": 64.16, "Si": 23.66, "Sr": 7.53}, "method": "One cell of this glass, which learned potentials quenched from the melt and DFT then relaxed. One cell's values scatter about the glass's. Springs kept the hot anions from pairing. So fast a quench leaves more disorder than a real glass has, and the composition may really crystallise or unmix. VASP then calculated the cells in r²SCAN+rVV10 at one k-point, without spin. A cell counts as relaxed if no force is over 0.15 eV/Å. A learned potential proposes how the ions follow a strain or a field, and directions in which it slides are pinned. That can leave one cell's modulus a fifth too high. The moduli are Voigt's averages, an upper bound. Neighbours are counted within 1.32 times the cation's usual distance to its three nearest anions, and their means are over the cations. The mean bond length averages each kind of bond's median. The formation energy is from the elements' crystals and molecules, whose runs had their own cutoff and k-meshes, with no correction. The electrons' responses are plain r²SCAN's. The spectrum is of independent electrons on a finer mesh, with the empty bands raised by HSE06's shift. Tauc's line is fitted where α is 30,000 to 200,000 per cm, and no gap is given where it ends well below the cells' lowest transitions. The index is at 633 nm, from ε∞ in a finite field, with that spectrum's dispersion.", "check_against_measurements": {"summary": "Against measurements on dense films and bulk glasses of oxides and oxynitrides, this method's mean error, and its root-mean-square error in a change, were: density 1% low and 5% (45 cases); Young's modulus 18% low and 21% (29 cases); index 1% high and 3% (34 cases); dielectric constant κ 3% low and 37% (76 cases); Tauc gap 13% low and 23% (31 cases, and 1 with no value). Over amorphous materials of all sorts, they were 1% high and 2% for 50 bond lengths, and 1% high and 13% for 53 coordination numbers. No formation energy or thermal conductivity was compared.", "properties": {"density": {"bar": "met", "least_change_taken_as_resolved": "12%"}, "Young's modulus": {"bar": "missed, with an error in a change of 21% (23% among films), against a bar of 11% and 64% for predicting no change", "least_change_taken_as_resolved": "26%"}, "refractive index": {"bar": "missed, with an error in a change of 4.1% among films, against a bar of 3.5% and 19% for predicting no change", "least_change_taken_as_resolved": "7%"}, "dielectric constant κ": {"bar": "missed, with an error in a change of 37% (45% among films), against a bar of 15% and 90% for predicting no change", "least_change_taken_as_resolved": "57%"}, "Tauc gap": {"bar": "missed, with an error in a change of 23%, against a bar of 9% and 39% for predicting no change", "least_change_taken_as_resolved": "26%"}, "mean bond length": {"bar": "missed, with an error in a change of 2.7% among films, against a bar of 2% and 22% for predicting no change", "least_change_taken_as_resolved": "4%"}, "mean coordination number": {"bar": "missed, with an error in a change of 13% (15% among films), against a bar of 10% and 69% for predicting no change", "least_change_taken_as_resolved": "17%"}}}, "atoms_in_the_cell": {"Ge": 5, "O": 63, "Si": 23, "Sr": 7}, "density_g_per_cm3": 3.099, "mean_coordination": 4.6, "mean_bond_length_angstrom": 1.934, "formation_energy_ev_per_atom": -2.865, "failures": ["It gave no elastic constants. They came out unstable, which this method's noise can cause."], "structure_from_the_learned_potential": {"cubic_cell_side_angstrom": 11.223, "positions_angstrom": {"Ge": [[5.814, 6.935, 6.661], [2.405, 4.366, 4.332], [7.413, 2.119, 10.021], [9.805, 8.605, 3.606], [3.361, 5.215, 7.355]], "O": [[6.639, 0.431, 3.583], [5.131, 8.124, 5.74], [5.665, 5.394, 1.78], [10.668, 4.88, 2.565], [2.369, 2.553, 10.439], [10.871, 1.987, 9.379], [0.701, 9.896, 0.349], [5.622, 8.761, 1.899], [2.943, 0.922, 1.794], [7.447, 6.388, 6.21], [2.21, 2.845, 3.541], [2.7, 0.006, 7.668], [7.536, 10.105, 0.669], [3.301, 11.024, 10.321], [10.342, 3.305, 0.552], [5.541, 8.844, 10.599], [0.101, 0.041, 7.158], [0.833, 4.991, 4.719], [7.775, 0.647, 9.064], [3.387, 5.203, 3.126], [8.732, 1.212, 4.912], [2.145, 7.457, 9.961], [8.354, 7.437, 3.856], [1.828, 9.651, 5.727], [7.547, 7.535, 0.158], [9.848, 8.689, 1.843], [9.519, 5.872, 0.495], [1.616, 5.106, 11.06], [9.407, 5.224, 4.772], [6.369, 2.42, 5.265], [8.281, 2.539, 7.12], [0.104, 6.835, 8.304], [10.955, 7.241, 3.982], [7.237, 1.424, 0.417], [8.553, 9.856, 4.121], [8.889, 0.597, 2.327], [10.053, 8.253, 10.626], [4.197, 9.237, 8.487], [9.734, 4.815, 7.33], [3.86, 4.208, 0.474], [8.629, 3.368, 9.876], [2.664, 9.407, 3.25], [0.81, 7.393, 1.005], [4.279, 1.245, 4.037], [8.891, 6.398, 9.269], [5.924, 2.973, 2.757], [9.648, 0.35, 11.134], [3.348, 6.706, 0.961], [6.937, 0.261, 6.59], [6.846, 9.587, 8.401], [5.156, 0.411, 8.602], [3.254, 4.597, 8.984], [5.046, 5.345, 6.884], [11.154, 9.799, 3.874], [6.923, 5.153, 4.012], [1.703, 0.447, 4.134], [10.883, 4.633, 9.595], [2.879, 4.141, 6.029], [5.938, 7.187, 8.44], [1.235, 9.11, 8.174], [2.563, 6.778, 7.407], [8.126, 4.168, 1.869], [6.0, 2.953, 9.606]], "Si": [[1.543, 7.543, 8.432], [8.374, 0.262, 0.817], [10.228, 5.675, 8.532], [1.501, 10.018, 4.167], [1.914, 6.643, 0.124], [5.624, 8.666, 8.999], [4.052, 5.366, 1.628], [8.951, 7.038, 10.779], [8.052, 6.116, 4.701], [1.418, 10.377, 7.105], [3.743, 10.793, 8.817], [7.604, 1.657, 6.027], [6.596, 8.784, 0.655], [5.786, 1.809, 3.893], [10.765, 5.653, 3.993], [6.699, 4.434, 2.592], [8.297, 0.152, 3.744], [11.004, 8.667, 0.724], [10.25, 3.241, 10.115], [2.723, 4.07, 10.45], [6.632, 11.175, 8.14], [9.643, 4.543, 1.383], [2.777, 1.333, 3.326]], "Sr": [[5.021, 9.598, 4.037], [0.814, 1.086, 0.363], [7.313, 4.56, 8.043], [10.089, 10.504, 9.123], [4.535, 1.73, 0.055], [3.187, 9.41, 0.904], [10.715, 2.515, 6.905]]}}, "structure_relaxed_by_dft": {"cubic_cell_side_angstrom": 11.212, "positions_angstrom": {"Ge": [[5.822, 6.938, 6.659], [2.417, 4.367, 4.32], [7.398, 2.112, 10.011], [9.789, 8.603, 3.602], [3.368, 5.211, 7.343]], "O": [[6.632, 0.442, 3.582], [5.133, 8.142, 5.755], [5.687, 5.394, 1.756], [10.68, 4.88, 2.558], [2.359, 2.55, 10.425], [10.861, 1.969, 9.361], [0.702, 9.887, 0.338], [5.609, 8.736, 1.909], [2.942, 0.906, 1.788], [7.457, 6.393, 6.211], [2.212, 2.856, 3.506], [2.691, 0.011, 7.651], [7.526, 10.093, 0.692], [3.278, 11.017, 10.307], [10.342, 3.294, 0.55], [5.532, 8.85, 10.596], [0.083, 0.035, 7.142], [0.85, 5.002, 4.711], [7.767, 0.634, 9.06], [3.428, 5.202, 3.129], [8.717, 1.226, 4.92], [2.15, 7.45, 9.952], [8.346, 7.425, 3.837], [1.821, 9.636, 5.719], [7.539, 7.53, 0.154], [9.833, 8.692, 1.838], [9.509, 5.861, 0.491], [1.607, 5.098, 11.062], [9.405, 5.215, 4.761], [6.35, 2.426, 5.269], [8.254, 2.535, 7.142], [0.115, 6.821, 8.298], [10.947, 7.247, 3.982], [7.229, 1.42, 0.423], [8.543, 9.853, 4.142], [8.887, 0.599, 2.335], [10.044, 8.241, 10.608], [4.176, 9.22, 8.485], [9.729, 4.804, 7.307], [3.861, 4.205, 0.469], [8.621, 3.358, 9.873], [2.652, 9.403, 3.239], [0.81, 7.39, 1.007], [4.268, 1.252, 4.034], [8.883, 6.382, 9.251], [5.915, 2.98, 2.754], [9.639, 0.345, 11.123], [3.352, 6.7, 0.961], [6.921, 0.258, 6.579], [6.825, 9.562, 8.384], [5.147, 0.405, 8.592], [3.237, 4.602, 8.976], [5.052, 5.337, 6.862], [11.132, 9.804, 3.87], [6.914, 5.148, 4.017], [1.694, 0.457, 4.135], [10.878, 4.616, 9.574], [2.879, 4.127, 6.024], [5.923, 7.165, 8.45], [1.234, 9.106, 8.171], [2.578, 6.784, 7.39], [8.134, 4.155, 1.879], [5.984, 2.954, 9.592]], "Si": [[1.553, 7.537, 8.421], [8.367, 0.261, 0.826], [10.223, 5.663, 8.514], [1.492, 10.013, 4.162], [1.915, 6.637, 0.129], [5.603, 8.648, 8.998], [4.071, 5.365, 1.62], [8.94, 7.026, 10.761], [8.049, 6.109, 4.698], [1.408, 10.365, 7.094], [3.728, 10.781, 8.804], [7.583, 1.664, 6.033], [6.586, 8.771, 0.665], [5.774, 1.818, 3.89], [10.765, 5.656, 3.988], [6.704, 4.433, 2.59], [8.289, 0.159, 3.752], [10.989, 8.658, 0.719], [10.243, 3.226, 10.101], [2.716, 4.068, 10.442], [6.624, 11.152, 8.132], [9.648, 4.535, 1.383], [2.768, 1.335, 3.317]], "Sr": [[5.009, 9.591, 4.031], [0.822, 1.075, 0.355], [7.3, 4.567, 8.054], [10.087, 10.489, 9.117], [4.517, 1.716, 0.046], [3.175, 9.404, 0.901], [10.689, 2.495, 6.893]]}}, "run_times": ["melt and quench on the learned potential PET-MAD-S 1.6 (with VASP's single points, to correct its pressure), 6 runs (98 to 103 atoms): 8,218 to 15,006 s each on 4 vCPUs (AMD EPYC).", "r²SCAN+rVV10 relaxation in VASP, 6 runs (98 to 103 atoms): 919 to 4,804 s each on 16 vCPUs (AMD EPYC, Intel Xeon).", "r²SCAN response to a field in VASP, 4 runs (98 to 100 atoms): 1,554 to 2,592 s each on 16 vCPUs (AMD EPYC).", "r²SCAN+rVV10 force constants in VASP, 4 runs (98 to 100 atoms): 955 to 1,401 s each on 16 vCPUs (AMD EPYC, Intel Xeon).", "r²SCAN+rVV10 elastic constants in VASP, 5 runs (98 to 103 atoms): 1,344 to 2,752 s each on 16 vCPUs (AMD EPYC, Intel Xeon).", "HSE06 levels in VASP, 4 runs (98 to 100 atoms): 203 to 286 s each on 16 vCPUs (AMD EPYC, Intel Xeon).", "r²SCAN optical spectrum in VASP, 4 runs (98 to 100 atoms): 534 to 1,045 s each on 16 vCPUs (AMD EPYC, Intel Xeon).", "r²SCAN+rVV10 elastic constants in VASP, with no result: 1,736 s on 16 vCPUs (AMD EPYC)."]}